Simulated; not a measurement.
{"formula": "LiCN", "space_group": "Pnma", "property": "band gap under pressure", "method": {"name": "r²SCAN, from cells of slightly less and more volume with the shape and atoms relaxed, at 0 K", "program": "dft", "known_error": "In our tests of r²SCAN on nine mostly stiff crystals without moments, the gap's dE/d ln V was on average 1.0 eV from the measured one and its dE/dP 7 meV per GPa, though a soft crystal's error per GPa can be many times that."}, "notes": ["The remaining notes are on the crystal's structure and ground state.", "The gap in r²SCAN is typically 20 to 30% too narrow, by our tests."], "structure": {"cell": {"a": 8.694, "b": 3.66, "c": 6.582}, "sites": [["Li", "4c", 0.1241, 0.25, 0.024], ["C", "4c", 0.3062, 0.25, 0.2387], ["N", "4c", 0.4052, 0.25, 0.3585]], "relaxed_in": "r²SCAN", "starting_structure": "a measured one from the Crystallography Open Database"}, "values": {"gap_slope_with_pressure_meV_per_GPa": -888, "gap_slope_with_log_volume_eV": 5.04, "least_direct_gap_slope_with_log_volume_eV": 5.04, "hydrostatic_bulk_modulus_GPa": 5.7}, "ground_state": {"method": "r²SCAN", "program": "dft", "energy_above_hull_meV_per_atom": 308, "band_gap_eV": 6.12, "magnetic_order": "none"}, "notes_on_the_results": {"notes": ["With 2% less and more volume (steps of 0.02 in ln V), and the shape and atoms relaxed, the pressure changes by +0.09 and −0.14 GPa, which is a bulk modulus of 5.7 GPa. Each 1% of volume changes a by −0.27%, b by 0.00% and c by 1.27%.", "The r²SCAN gap changes by −96 meV when squeezed and by +105 meV when stretched, so dE/d ln V is 5.04 eV and dE/dP is −887.7 meV per GPa.", "The gap stays direct, so the least direct gap has nearly the same slope."]}, "run_times": {"this_property": ["r²SCAN relaxation in a fixed cell, 6 runs (12 atoms, 168 k-points): from 6 s (3 steps) to 11 s (5 steps) on 16 vCPUs (AMD EPYC), summing to 51 s.", "r²SCAN single point with band energies, 3 runs (12 atoms, 48 k-points, bands at 42 k-points): 14 to 15 s each on 4 vCPUs (Intel Xeon), summing to 43 s.", "Together these used 16 vCPU-minutes."]}}